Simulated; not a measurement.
{"formula": "ZrTaAu", "space_group": "P4/nmm", "property": "electric field gradients and quadrupole couplings", "method": {"name": "r²SCAN", "program": "dft", "known_error": "These runs use's own PAW data, which differ from the ground state's."}, "notes": ["The gradients are for atoms at rest. Vzz is the tensor's principal value of largest size. A coupling is the size of eQVzz/h, for the isotope's tabulated quadrupole moment Q (Stone, IAEA, INDC(NDS)-0833, 2021).", "Spin–orbit coupling is left out, which can move the gradients at and beside Ta and Au. In our tests it moved some heavy elements' by next to nothing, and Bi's in Bi₂Se₃ by over half."], "caution": "Some of these results are doubtful; see the notes after them.", "structure": {"origin_choice": 2, "cell": {"a": 3.481, "c": 9.511}, "sites": [["Zr", "2c", 0.25, 0.25, 0.2388], ["Ta", "2c", 0.25, 0.25, 0.5745], ["Au", "2c", 0.25, 0.25, 0.9152]], "relaxed_in": "r²SCAN", "starting_structure": "a calculated one from the Alexandria database"}, "values": {"sites": {"Zr": {"Vzz_1e21_V_per_m2": -0.71, "asymmetry": 0.0, "isotope": "91Zr", "quadrupole_coupling_size_MHz": 3.0, "highest_NQR_line_MHz": 0.9}, "Ta": {"Vzz_1e21_V_per_m2": 17.9, "asymmetry": 0.0, "isotope": "181Ta", "quadrupole_coupling_size_MHz": 1375, "highest_NQR_line_MHz": 295}, "Au": {"Vzz_1e21_V_per_m2": -15.6, "asymmetry": 0.0, "Vzz_axis": "along c (towards a neighbouring Zr)", "isotope": "197Au", "quadrupole_coupling_size_MHz": 206, "highest_NQR_line_MHz": 103}}}, "ground_state": {"method": "r²SCAN", "program": "dft", "energy_above_hull_meV_per_atom": 57, "magnetic_order": "none"}, "notes_on_the_results": {"notes": ["By Löwdin's projections in the DFT code, Au's d orbitals hold 9.57 electrons, and dxy + dx²−y² − (dxz + dyz)/2 − dz² is +0.03, with z along the axis of Vzz. These counts move charge from anions to cations, so they compare only between sites with like neighbours, and to about 0.03 electron. A positive imbalance makes Vzz more positive, but uneven p orbitals, which aren't counted, often outweigh it.", "The gradient at Au is less sure than the known error says. Those of linear gold(I) were 11 to 38% too small, and those of square-planar gold(III) up to 1.9 mm/s off, most of all where the measured one is near zero.", "At Zr and Ta, a coarser mesh of k-points may change the gradient by up to a quarter, or by 0.04 × 10²¹ V/m² where it is small."]}, "run_times": {"this_property": ["r²SCAN single point with electric field gradients (6 atoms, 3,468 k-points): 1.7 min on 4 vCPUs (Intel Xeon).", "r²SCAN single point with electric field gradients on a coarser k-mesh as a check (6 atoms, 1,620 k-points): 53 s on 4 vCPUs (Intel Xeon).", "r²SCAN single point (6 atoms, 768 k-points): 12 s on 4 vCPUs (AMD EPYC).", "Together these used 11 vCPU-minutes."]}}